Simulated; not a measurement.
{"formula": "ZnIn2Se3S", "space_group": "P1", "property": "lattice thermal conductivity", "of": {"temperature_K": 600}, "method": {"name": "the phonons' Boltzmann equation with three-phonon, four-phonon and isotope scattering, and wave-like tunnelling between branches, on forces from r²SCAN+rVV10", "program": "The DFT code, phono3py 4.13 and FourPhonon 1.3, with our own scripts for the force constants", "known_error": "In our test of r²SCAN near 300 K on 44 crystals that are bonded in three dimensions, it lay typically 13% above single crystals' measured values and 50% above polycrystals', and one in ten was off by a factor of 2."}, "notes": ["Se and S are ordered here on sites with like surroundings, over which a real sample may mix them at random. The conductivity is the ordered model's. Scattering by disorder is left out, so the disordered alloy's may be several times lower, above all where it mixes unlike masses.", "The conductivity is a mean over directions, for the perfect lattice as it is at 0 K, whether or not that survives to this temperature.", "The force constants were fitted to the forces in 296 randomly displaced supercells, with Born charges found by perturbation theory with r²SCAN.", "The strongest bonds set the cubic forces' share, which says little of a loosely held atom.", "The carriers' medians are weighted by the heat that each mode carries, and that of the free path needn't be the product of the other two. These medians follow whichever modes still carry the heat, so more scattering can raise them.", "Branches are counted from the lowest at each wavevector.", "The phonons' mesh has 1,521 wavevectors, and a listed mode's share of the heat is that of all its equivalent wavevectors together. The modes nearest Γ also stand for the longer waves that the mesh misses, so their shares, and those of the lowest frequencies, depend on the mesh. The four-phonon rates are sampled at random, so the lifetime and share of a mode that is scattered mostly that way can be far off.", "Tunnelling between branches is in the conductivity, and is left out of the shares of the heat and of the medians.", "An element's sites are numbered in the order in which the structure lists them.", "Wavevectors q are in the reciprocal axes of the conventional cell.", "The remaining notes are on the crystal's structure and ground state.", "The gap in r²SCAN+rVV10 is typically 20 to 30% too narrow, by our tests."], "structure": {"cell": {"a": 5.64, "b": 5.649, "c": 6.952, "alpha": 66.15, "beta": 66.18, "gamma": 89.61}, "sites": [["Zn", "1a", 0, 0, 0], ["In", "1a", 0.5071, 0.4895, 0.0034], ["In", "1a", 0.756, 0.2444, 0.5091], ["Se", "1a", 0.1366, 0.0735, 0.2685], ["Se", "1a", 0.3513, 0.8616, 0.7384], ["Se", "1a", 0.6067, 0.6475, 0.2692], ["S", "1a", 0.9011, 0.3707, 0.7541]], "relaxed_in": "r²SCAN+rVV10", "starting_structure": "a calculated one from the Open Quantum Materials Database"}, "values": {"conductivity_W_per_m_K": 2.5, "conductivity_by_axis_W_per_m_K": {"a": 2.3, "b": 2.4, "c": 2.6}, "principal_conductivities_W_per_m_K": [2.2, 2.5, 2.7], "isotopically_pure_conductivity_W_per_m_K": 2.5, "conductivity_in_100_nm_grains_W_per_m_K": 1.7, "conductivity_by_axis_within_one_100_nm_grain_W_per_m_K": {"a": 1.6, "b": 1.6, "c": 1.7}, "frequency_below_which_heat_is_carried_in_100_nm_grains_cm-1": {"50%": 39, "90%": 73}, "percent_of_heat_by_the_lowest_three_branches_in_100_nm_grains": 83, "lattice_thermal_diffusivity_mm2_per_s": 1.6, "isochoric_heat_capacity_MJ_per_m3_K": 1.57, "heat_carriers": {"median_free_path_nm": 40, "median_speed_km_per_s": 1.9, "median_lifetime_ps": 17, "percent_of_heat_capacity_that_carries_half_the_heat": 1.0}, "frequency_below_which_heat_is_carried_cm-1": {"50%": 34, "90%": 64}, "percent_of_heat_by_frequency_cm-1": {"0 to 10": 5, "10 to 20": 18, "20 to 30": 19, "30 to 40": 21, "40 to 50": 18, "50 to 60": 7, "60 to 70": 4, "70 to 80": 3, "over 80": 4}, "percent_of_heat_by_branch": {"1": 33, "2": 29, "3": 26, "4": 3, "5": 3, "6": 2, "7 to 21": 5}, "modes_that_carry_the_most_heat": [{"branch": 1, "at": "q = (0, 1/13, 0)", "equivalent_wavevectors": 2, "frequency_cm-1": 9, "speed_km_per_s": 2.5, "lifetime_ps": 150, "percent_of_heat": 2.0}, {"branch": 3, "at": "q = (1/13, 0, 0)", "equivalent_wavevectors": 2, "frequency_cm-1": 17, "speed_km_per_s": 3.4, "lifetime_ps": 74, "percent_of_heat": 1.8}, {"branch": 3, "at": "q = (0, 1/13, 0)", "equivalent_wavevectors": 2, "frequency_cm-1": 17, "speed_km_per_s": 3.4, "lifetime_ps": 69, "percent_of_heat": 1.7}, {"branch": 1, "at": "q = (1/13, 0, 0)", "equivalent_wavevectors": 2, "frequency_cm-1": 9, "speed_km_per_s": 2.3, "lifetime_ps": 140, "percent_of_heat": 1.5}, {"branch": 3, "at": "q = (0, 0, 1/9)", "equivalent_wavevectors": 2, "frequency_cm-1": 21, "speed_km_per_s": 3.3, "lifetime_ps": 50, "percent_of_heat": 1.2}, {"branch": 3, "at": "q = (1/13, 0, 1/9)", "equivalent_wavevectors": 2, "frequency_cm-1": 23, "speed_km_per_s": 3.6, "lifetime_ps": 34, "percent_of_heat": 1.1}, {"branch": 3, "at": "q = (0, 1/13, 1/9)", "equivalent_wavevectors": 2, "frequency_cm-1": 24, "speed_km_per_s": 3.7, "lifetime_ps": 32, "percent_of_heat": 1.0}, {"branch": 3, "at": "q = (1/13, 1/13, 1/9)", "equivalent_wavevectors": 2, "frequency_cm-1": 26, "speed_km_per_s": 3.8, "lifetime_ps": 30, "percent_of_heat": 1.0}], "heat_capacity_weighted_anharmonic_linewidth_percent_of_frequency": 2.9, "cubic_forces_at_classical_thermal_displacements_percent_of_harmonic": 28, "four_phonon_percent_of_heat_carrying_phonons_scattering": 17, "tunnelling_percent_of_conductivity": 4}, "ground_state": {"method": "r²SCAN+rVV10", "program": "dft", "energy_above_hull_meV_per_atom": 10, "magnetic_order": "none"}, "notes_on_the_results": {"notes": ["The direction of the lowest principal value lies 41° from a.", "The conductivity would be 22% higher without four-phonon scattering, and unchanged in the relaxation-time approximation.", "Our own correction for the longest sound waves, which phono3py's mesh samples poorly, gives 11% of the conductivity.", "The grains' walls are taken to scatter every phonon. The conductivity in grains includes 0.10 W/(m K) of tunnelling, which was calculated again with the walls' scattering added to the modes' widths. The values by axis within one grain include tunnelling.", "Tunnelling isn't calculated again for the mean values without four-phonon scattering and with one isotope of each element, but is held at 0.10 W/(m K).", "By the fitted force constants, the lowest optical mode at Γ is 69 cm⁻¹, with 48% of its kinetic energy on In (26% on In1 and 22% on In2), 38% on Se (13% on Se3 and 13% on Se1) and 11% on Zn; and the lowest mode of the waves that double the cell, at q = (1/2, 1/2, 1/2), is 33 cm⁻¹, with 49% of its kinetic energy on In (31% on In2 and 18% on In1) and 40% on Se (17% on Se3 and 17% on Se1). Under 40 cm⁻¹ the fit can be off by tens of cm⁻¹, and can hide a weak instability. A mode can be low because its atoms are heavy, so these shares needn't show which atom is held most loosely.", "A separate calculation of its harmonic spectrum, by frozen waves, found no imaginary mode at its own wavevectors."]}, "run_times": {"this_property": ["Drawing of randomly displaced supercells: 2 s on 4 vCPUs (AMD EPYC).", "r²SCAN+rVV10 single point, 226 runs: from 7 s (35 atoms, 6 k-points) to 17 s (35 atoms, 16 k-points) on 16 vCPUs (AMD EPYC), summing to 37 min.", "r²SCAN+rVV10 single point, 74 runs: from 15 s (21 atoms, 9 k-points) to 28 s (28 atoms, 2×2×2 k-mesh) on 4 vCPUs (AMD EPYC), summing to 24 min.", "r²SCAN DFPT permittivity and Born charges with their ground state (7 atoms, 96 k-points, 294-point k-mesh for the density and further k-points of its own for the field's response): 84 s on 16 vCPUs (AMD EPYC).", "phono3py and FourPhonon, phonon Boltzmann transport with three-phonon scattering and randomly sampled four-phonon processes, after a fit of force constants to given forces (7 atoms, 1,521 three-phonon q-points): 11 min on 16 vCPUs (AMD EPYC).", "Together these used 15 vCPU-hours."]}}